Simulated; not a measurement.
{"formula": "CsUVO6", "space_group": "P2_1/c", "property": "electric field gradients and quadrupole couplings", "method": {"name": "r²SCAN", "program": "dft", "known_error": "In our tests on 74 crystals, 83 quadrupole couplings of various elements lay typically 10% from the measured ones, and within 25% four times in five, though small ones can be far off."}, "notes": ["The gradients are for atoms at rest. Vzz is the tensor's principal value of largest size. A coupling is the size of eQVzz/h, for the isotope's tabulated quadrupole moment Q (Stone, IAEA, INDC(NDS)-0833, 2021). A site's number counts its element's sites in the structure's order. The gradients are calculated with harder PAW data than usual, which can change the gradients at elements other than U by about a tenth.", "Spin–orbit coupling is left out, which can move the gradients at and beside U. In our tests it moved some heavy elements' by next to nothing, and Bi's in Bi₂Se₃ by over half.", "The remaining notes are on the crystal's structure and ground state.", "Where empty 5f levels set the gap, that in r²SCAN can be far narrower than a hybrid functional's, and we haven't tested it against measurement.", "With spin–orbit coupling a gap in r²SCAN is usually too narrow, so it needn't be nearer the real one than the gap without."], "caution": "The crystal's structure or ground state is in some doubt; see the notes after the results.", "values": {"sites": {"Cs": {"Vzz_1e21_V_per_m2": -5.82, "asymmetry": 0.56, "isotope": "133Cs", "quadrupole_coupling_size_MHz": 0.483, "highest_NQR_line_MHz": 0.1}, "U": {"Vzz_1e21_V_per_m2": 89.3, "asymmetry": 0.22, "Vzz_axis": "towards a neighbouring O"}, "V": {"Vzz_1e21_V_per_m2": 1.2, "asymmetry": 0.79, "isotope": "51V", "quadrupole_coupling_size_MHz": 1.51, "highest_NQR_line_MHz": 0.302}, "O1": {"Vzz_1e21_V_per_m2": 0.54, "asymmetry": 0.38, "isotope": "17O", "quadrupole_coupling_size_MHz": 0.333, "highest_NQR_line_MHz": 0.097}, "O2": {"Vzz_1e21_V_per_m2": 1.03, "asymmetry": 0.36, "isotope": "17O", "quadrupole_coupling_size_MHz": 0.635, "highest_NQR_line_MHz": 0.186}, "O3": {"Vzz_1e21_V_per_m2": 1.06, "asymmetry": 0.06, "isotope": "17O", "quadrupole_coupling_size_MHz": 0.656, "highest_NQR_line_MHz": 0.197}, "O4": {"Vzz_1e21_V_per_m2": -4.23, "asymmetry": 0.3, "isotope": "17O", "quadrupole_coupling_size_MHz": 2.62, "highest_NQR_line_MHz": 0.772}, "O5": {"Vzz_1e21_V_per_m2": -3.96, "asymmetry": 0.4, "isotope": "17O", "quadrupole_coupling_size_MHz": 2.45, "highest_NQR_line_MHz": 0.714}, "O6": {"Vzz_1e21_V_per_m2": -4.41, "asymmetry": 0.21, "isotope": "17O", "quadrupole_coupling_size_MHz": 2.73, "highest_NQR_line_MHz": 0.811}}}, "structure": {"cell": {"a": 7.443, "b": 8.424, "c": 10.529, "beta": 105.81}, "sites": [["Cs", "4e", 0.0378, 0.2306, 0.3641], ["U", "4e", 0.4873, 0.021, 0.1806], ["V", "4e", 0.3963, 0.6481, 0.9439], ["O", "4e", 0.1762, 0.6327, 0.9301], ["O", "4e", 0.2403, 0.0639, 0.1236], ["O", "4e", 0.2667, 0.023, 0.7613], ["O", "4e", 0.4234, 0.7091, 0.7841], ["O", "4e", 0.466, 0.0595, 0.3938], ["O", "4e", 0.4682, 0.6566, 0.5055]], "relaxed_in": "r²SCAN", "starting_structure": "a measured one from the Crystallography Open Database"}, "ground_state": {"method": "r²SCAN", "program": "dft", "energy_above_hull_meV_per_atom": 0, "magnetic_order": "none"}, "notes_on_the_results": {"notes": ["The remaining notes are on the crystal's structure and ground state.", "Learned potentials relaxed some other structures of this formula and put them higher, and DFT didn't calculate them, so one may still be lower.", "The ground state's band edges weren't searched for again with spin–orbit coupling, so its gap with that may be too wide."]}, "run_times": {"this_property": ["r²SCAN single point with electric field gradients (36 atoms, 60 k-points, 800 eV cutoff): 72 s on 16 vCPUs (AMD EPYC)."]}}